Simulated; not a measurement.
{"formula": "RbCoSbCl6", "space_group": "P312", "property": "band gap", "method": {"name": "HSE06, without phonons or spin–orbit coupling, but for the values that name the coupling", "program": "dft", "known_error": "In our tests on 44 magnetic insulators of 3d metals, HSE06 missed the measured gap, mostly an edge of absorption, by 0.7 eV on average, and was usually too wide."}, "notes": ["HSE06's band edges were sought on its k-mesh, at points where the ground state's bands lie at or near their edges, and where its own levels pointed to a narrower gap. So a place that symmetry doesn't fix is usually taken from those bands, and is only rough.", "Excitations within a partly filled d shell can absorb light far below this gap.", "That is with the moments along c, and is only an estimate, since a magnet's band edges may be other states in the two methods.", "Coordinates of k are in the reciprocal axes of the conventional cell.", "The remaining notes are on the crystal's structure and ground state.", "r²SCAN+U+rVV10 can choose the wrong magnetic order, or give one to a crystal that really has none."], "caution": "The crystal's structure or ground state is in some doubt; see the notes after the results.", "structure": {"cell": {"a": 6.633, "c": 7.169}, "sites": [["Rb", "1a", 0, 0, 0], ["Co", "1d", "1/3", "2/3", 0.5], ["Sb", "1f", "2/3", "1/3", 0.5], ["Cl", "6l", 0.0228, 0.3753, 0.7005]], "relaxed_in": "r²SCAN+U+rVV10 (U = 2.3 eV on Co)", "starting_structure": "a calculated one from the Alexandria database"}, "values": {"band_gap_eV": 3.47, "gap_type": "direct", "valence_top_at": "near k = (0.32, 0.32, 0.21)", "conduction_bottom_at": "near k = (0.32, 0.32, 0.21)", "least_direct_gap_eV": 3.47, "band_gap_with_spin_orbit_eV": 3.45, "sizes_of_the_largest_moments_within_atomic_spheres_μB": {"Co": 2.7}}, "ground_state": {"method": "r²SCAN+U+rVV10", "program": "dft", "energy_above_hull_meV_per_atom": 55, "band_gap_eV": 2.55, "band_gap_with_spin_orbit_eV": 2.53, "magnetic_order": "ferromagnetic", "kind_of_order_is_decided_in_this_method": false}, "notes_on_the_results": {"notes": ["Both edges belong to the minority spin.", "The conduction bands are as low at a point near k = (0.65, −0.33, 0.11), to within 0.01 eV.", "The gap with spin–orbit coupling is HSE06's, less the 0.02 eV that the coupling takes from the gap in r²SCAN+U+rVV10 on this structure.", "The remaining notes are on the crystal's structure and ground state.", "The magnetic order is undecided, since the lowest states are too close to rank with confidence."]}, "run_times": {"this_property": ["HSE06 single point with band energies (9 atoms, 48 k-points, bands at 5 k-points, spin-polarised): 77 s on 16 vCPUs (Intel Xeon)."]}}